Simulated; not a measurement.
{"formula": "Ca2Au3AlGe4", "space_group": "P-4m2", "property": "plasma frequency and Fermi velocity", "method": {"name": "r²SCAN", "program": "The DFT code and BoltzTraP2 26.3.1", "known_error": "In our tests on 28 metals, its plasma frequencies missed the measured ones by 13% in the median and were mostly too high, most of all in the magnets Fe and FeSn, at 1.7 and 2.6 times the measured."}, "notes": ["BoltzTraP2 interpolated the bands from 270 irreducible k-points. The sums over the Fermi surface are at 300 K, without spin–orbit coupling. The plasma frequency is Drude's, unscreened. All electrons are taken to have one mean free path λ, which isn't calculated. Correlations that make electrons heavier are left out."], "values": {"plasma_frequency_eV": 4.39, "rms_fermi_velocity_1e5_m_per_s": 7.89, "resistivity_times_mean_free_path_1e-16_ohm_m2": 22.0, "lowest_plasma_frequency_eV": 2.38, "highest_plasma_frequency_eV": 5.1, "resistivity_times_mean_free_path_along_best_axis_1e-16_ohm_m2": 16.9, "resistivity_times_mean_free_path_along_worst_axis_1e-16_ohm_m2": 54.9}, "structure": {"cell": {"a": 4.198, "c": 11.417}, "sites": [["Ca", "2g", 0, 0.5, 0.2489], ["Au", "1a", 0, 0, 0], ["Au", "2g", 0, 0.5, 0.6441], ["Al", "1b", 0.5, 0.5, 0], ["Ge", "1c", 0.5, 0.5, 0.5], ["Ge", "1d", 0, 0, 0.5], ["Ge", "2g", 0, 0.5, 0.8615]], "relaxed_in": "r²SCAN", "starting_structure": "a calculated one from the Alexandria database"}, "ground_state": {"method": "r²SCAN", "program": "dft", "energy_above_hull_meV_per_atom": 86, "magnetic_order": "none"}, "notes_on_the_results": {"notes": ["The plasma frequency is 5.10 eV in the ab plane and 2.38 along c, with a root mean square of 4.39. On their own k-mesh, these sums have 0.24 states per eV and atom at the Fermi level.", "The resistivity times λ is 16.9 × 10⁻¹⁶ Ω m² in the ab plane and 54.9 along c, with a harmonic mean of 22.0."]}, "run_times": {"this_property": ["r²SCAN single point with band energies (10 atoms, 256 k-points, bands at 50 k-points): 29 s on 4 vCPUs (AMD EPYC).", "r²SCAN single point with band energies, 4 runs (10 atoms, 256 k-points): from 15 s (bands at 105 k-points) to 38 s (bands at 320 k-points) on 16 vCPUs (AMD EPYC), summing to 1.8 min.", "BoltzTraP2, band interpolation and Boltzmann transport, 3 runs (10 atoms, 4 bands): from 5 s (105 irreducible k-points) to 8 s (270 irreducible k-points) on 4 vCPUs (AMD EPYC), summing to 19 s.", "Together these used 31 vCPU-minutes."]}}